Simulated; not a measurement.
{"formula": "CH3NH3InI3", "space_group": "Pm", "property": "Bader charges", "method": {"name": "r²SCAN+rVV10, with Bader's analysis of the density", "program": "our DFT code", "known_error": "In our tests on over 100 crystals, our DFT code's and VASP's mean charges of an element differed by 0.01 e in the median, and by about 0.3 e at most, in perchlorates, where our DFT code's match a calculation with all the electrons."}, "notes": ["Sites are numbered by element in the order of the structure's list, and are given only where an element's atoms differ by 0.05 e or more.", "A Bader charge is not an oxidation state: in a salt it's usually smaller, and in an alloy it also counts how the atoms share the space.", "Our own script averages the atoms' charges, and gives any maximum of the density on a bond between two like atoms of a non-metal or metalloid to those atoms.", "Electrons between the atoms, as in an electride, count as an atom's unless the density has a maximum there.", "The values leave out spin–orbit coupling."], "caution": "The crystal's structure or ground state is in some doubt; see the notes after the results.", "structure": {"cell": {"a": 6.052, "b": 6.031, "c": 6.218, "beta": 93.27}, "sites": [["N", "1a", 0, 0, 0], ["H", "1a", 0.0771, 0, 0.6747], ["H", "1a", 0.075, 0, 0.1518], ["H", "2c", 0.2672, 0.1482, 0.8516], ["H", "2c", 0.8996, 0.138, 0.987], ["In", "1b", 0.6127, 0.5, 0.4024], ["C", "1a", 0.1657, 0, 0.8318], ["I", "1a", 0.5907, 0, 0.3893], ["I", "1b", 0.1134, 0.5, 0.3786], ["I", "1b", 0.6458, 0.5, 0.8901]], "relaxed_in": "r²SCAN+rVV10", "starting_structure": "a calculated one from the Alexandria database"}, "values": {"mean_charges_e": {"N": -1.11, "H": 0.27, "In": 0.91, "C": 0.24, "I": -0.56}, "charges_of_unlike_sites_e": {"H1": 0.08, "H2": 0.46, "H3": 0.08, "H4": 0.46}, "mean_basin_volumes_Å3": {"N": 13.2, "H": 5.3, "In": 21.8, "C": 10.3, "I": 49.4}}, "ground_state": {"method": "r²SCAN+rVV10", "program": "our DFT code", "energy_above_hull_meV_per_atom": 48, "magnetic_order": "none"}, "notes_on_the_results": {"notes": ["The remaining notes are on the crystal's structure and ground state.", "The crystal's strongest bonds, judged by their lengths, formed layers before its relaxation, and now form a three-dimensional network.", "In our runs, under 1% of the halogen-rich crystals that began from a measured structure were metals without moments. So the real crystal may distort, split its valences or take moments, and have a gap, though HSE06 seldom opened one in such a metal's own structure."]}, "run_times": {"this_property": ["Our DFT code, r²SCAN+rVV10 single point with Bader charges (12 atoms, 400 k-points): 24 s on 16 vCPUs (Intel Xeon)."]}}